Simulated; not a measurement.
{"step": "SiH3I* → SiH2I* + H*", "face": "PtSi(011)", "about": "Part of a network of reactions for the thermal atomic layer deposition of PtSi on itself. The slab was cut from the crystal at rev-vdW-DF2's lattice (a = 5.657, b = 3.626, c = 5.967 Å), and is 8.2 Å thick, with its lowest 50% of atoms held and Si outermost. In rev-vdW-DF2 it had the lowest surface energy of 37 endings of 9 low-index faces that aren't polar, each in its smallest cell, at chemical potentials midway between those of the film's equilibria with its two neighbouring solids. In rev-vdW-DF2's tests of this slab with Cl, CO and an adatom, a finer k-mesh than the energies' moved an energy of adsorption by up to 0.02 eV (1.4%), and more held layers by 0.11 eV (9.7%), where the percentages are of those energies' mean size.", "method": "Plane-wave PAW DFT in our DFT code. rev-vdW-DF2 made the structures and vibrations, from starts that learned potentials proposed, and r²SCAN+rVV10, optB88-vdW and RPBE are single points on those structures. optB88-vdW is close kin to rev-vdW-DF2, so their agreement shows little, and RPBE has no dispersion, so it binds large fragments too weakly. A star marks what is adsorbed. Each fragment is alone in its cell on a clean face, where a film that grows is crowded and rough. Energies are electronic, with no zero-point energy unless they say so. The slab is Pt48Si48, with its lowest 48 atoms held, in a cell of 1.58 nm² by 25 Å, with a dipole correction. Its k-mesh is 2×2 shifted for structures and 2×2 shifted for energies, which are extrapolated from a Gaussian smearing of 0.2 eV. Each energy had a search for lower electronic states. rev-vdW-DF2's also tested for a magnet, and the other methods have spin only where it found one. Wavenumbers are with the slab held still, so by the reduced mass the stretch of a bond to one of its atoms is too low, by up to about half where that atom is much the lighter. Reactants and products are each at their lowest found, and apart, from runs that aren't among those timed here. For a metal complex that any cycle doses, a whole silane, H2, O2, O3 and N2O, that is only among the forms in which it lands from the gas. Free molecules and solids were relaxed in rev-vdW-DF2 too, in cells and meshes of their own, and each method has one cutoff for them and the slab. Atoms count as bonded within 1.22 times the sum of their covalent radii plus 0.1 Å, and hollows of different stacking aren't told apart.", "search": "The learned potential PET-MAD began 18 scans and 40 guesses with the bonds half made, and refined the lowest, which it also tried at 24 other places. Another learned potential climbed from 32 copies of the lowest tops. DFT tried 4 of the lowest paths, and a lower one may exist. Moves between sites and conformers are taken to be faster than the step. One calculator jumped between all these structures, which is the likely cause of any warning on its trajectory's energy.", "known_errors": ["Against 15 barriers of small molecules on Ru, Rh, Ir and NiAl, derived from measurements (three are those of functionals that match molecular beams, one of them RPBE), the mean absolute error was 0.41 eV (46% of the mean size) in rev-vdW-DF2, 0.50 (55%) in r²SCAN+rVV10, 0.35 (39%) in optB88-vdW and 0.16 (18%) in RPBE. On average rev-vdW-DF2 put the 7 from the gas 0.56 eV (77%) too low, the 5 splittings on the surface 0.29 eV (31%) too low and the 3 recombinations 0.28 eV (22%) too high. In rev-vdW-DF2, 29 differences between them of over 0.2 eV (0.87 on average) were 58% off, and 86% had the right sign. So rev-vdW-DF2 missed our pass mark (0.2 eV and 25%, with differences under 50% off and 85% right in sign). RPBE met it. Trends between faces are barely tested. No measured case had a halogen, a precursor or a large ligand, or was on Mo or a silicide.", "A random 162 steps were searched again on PET-MAD alone, about three times as hard and from another seed. In rev-vdW-DF2 its top was over 0.1 eV lower (about 14% of a typical barrier) in 24, and that much higher in 11. Only 10 of the lower ones were converged saddles that lead to the products, and those were at most 0.5 eV lower.", "As a test of the program alone, VASP made r²SCAN+rVV10 single points on the same structures for 1099 steps of smaller fragments without spin. Its barriers differed from our DFT code's by a mean 0.004 eV (0.6% of their mean size), and by at most 0.03."], "outcome": "The top is a saddle that was converged on DFT's forces, with a negative curvature along its mode. DFT relaxations from its two sides gave the structures before and after it. Those could stop at 0.05 eV/Å, so either may be a shelf and no true minimum.", "top_above_the_reactants_eV": {"rev-vdW-DF2": 0.38, "r²SCAN+rVV10": 0.38, "optB88-vdW": 0.42, "RPBE": 0.31, "range": "0.11 eV, 30% of their mean size (0.04 eV without RPBE)"}, "top_above_the_free_molecule_eV": {"rev-vdW-DF2": -0.09, "r²SCAN+rVV10": -0.16, "optB88-vdW": -0.11, "RPBE": 0.49, "range": "0.65 eV, 306% of their mean size (0.07 eV without RPBE)", "signs": "differ, but only by RPBE's"}, "reaction_energy_eV": {"rev-vdW-DF2": -1.31, "r²SCAN+rVV10": -1.56, "optB88-vdW": -1.26, "RPBE": -1.39, "range": "0.30 eV, 22% of their mean size (0.30 eV without RPBE)", "signs": "agree"}, "rates": {"about": "By transition-state theory, at kT/h over the highest in free energy of the top and the two sides, with no tunnelling, diffusion or count of equivalent paths. Where two fragments meet, a constant is per site, and is to be multiplied by both coverages. The adsorbate's atoms vibrate harmonically on a rigid slab, with imaginary modes and those under 50 cm⁻¹ raised to that, which understates the entropy of what is loosely bound.", "°C": [200, 300, 400], "forward": {"rev-vdW-DF2_zero_point_change_to_the_top_eV": -0.06, "rev-vdW-DF2_prefactor_over_the_top_at_300_°C_per_s": "7.8e+11", "log10_rate_constant_per_s": {"rev-vdW-DF2": [8.4, 9.0, 9.5], "r²SCAN+rVV10": [8.4, 9.0, 9.5], "optB88-vdW": [8.1, 8.8, 9.2], "RPBE": [9.2, 9.7, 10.0], "range": [1.1, 0.9, 0.8], "range_without_RPBE": [0.3, 0.2, 0.3]}}, "backward": {"rev-vdW-DF2_zero_point_change_to_the_top_eV": -0.06, "rev-vdW-DF2_prefactor_over_the_top_at_300_°C_per_s": "7.1e+12", "log10_rate_constant_per_s": {"rev-vdW-DF2": [-4.6, -1.5, 0.6], "r²SCAN+rVV10": [-7.3, -3.8, -1.3], "optB88-vdW": [-4.4, -1.4, 0.8], "RPBE": [-4.7, -1.6, 0.6], "range": [2.9, 2.4, 2.1], "range_without_RPBE": [2.9, 2.4, 2.1]}}, "from_the_gas": {"about": "Of an ideal gas that is trapped at every collision, and then either leaves or takes this step, on 15 sites a nm².", "collisions_per_site_and_s_at_10_Pa": [6400.0, 5800.0, 5400.0], "log10_chance_per_collision": {"rev-vdW-DF2": [-2.6, -2.7, -2.7], "r²SCAN+rVV10": [-1.8, -2.0, -2.1], "optB88-vdW": [-2.4, -2.5, -2.5], "RPBE": [-8.8, -7.8, -7.0], "range": [7.0, 5.8, 4.9], "range_without_RPBE": [0.8, 0.7, 0.6]}}}, "in_rev-vdW-DF2": {"apart": {"SiH3I*": "I to 1 Si", "H*": "H to 1 Si", "SiH2I*": "Si to 1 Si"}, "along_the_path": {"before": {"eV_against_the_top_on_the_structures_mesh": -0.38, "parting_Si1–H3_Å": 1.48, "bonded": "I to 1 Si"}, "top": {"eV_against_the_top_on_the_structures_mesh": 0.0, "parting_Si1–H3_Å": 1.61, "bonded": "Si to 1 Si"}, "after": {"eV_against_the_top_on_the_structures_mesh": -1.6, "parting_Si1–H3_Å": 3.94, "bonded": "Si to 1 Si; H to 1 Si"}}, "at_the_top": {"bonds_to_the_slab_Å": {"Si1–Si(s)": [2.77]}, "own_bonds_Å": {"Si1–H2": 1.49, "Si1–H3": 1.61, "Si1–H4": 1.5, "Si1–I5": 2.53}, "bader_charge_e": -0.13, "bader_charges_e": {"Si1": 2.13, "H2": -0.63, "H3": -0.54, "H4": -0.62, "I5": -0.47}, "work_function_eV": {"clean": 5.07, "with_it": 5.14}, "largest_move_of_a_slab_atom_Å": 0.11, "wavenumbers_cm-1": "191i 11 24 51 83 275 313 532 613 767 808 922 1292 2106 2141", "structure_Å": "Si1 0.00 0.00 2.59; H2 1.47 0.15 2.78; H3 -0.38 -1.21 1.60; H4 -0.55 -0.64 3.83; I5 -1.12 2.26 2.80; Si(s) 0.32 0.87 -0.02"}}, "notes": ["SiH3I* is taken as it lands from the gas, with no full bond from its Si to the slab. A form with one may be much lower, and may be the one in which it lands on another face.", "In RPBE the reactant lies above the free molecule at this structure, so that method's rates here mean little."], "run_times": ["a search for a fragment's poses with the learned potential PET-MAD (101 atoms): 187 s on 16 vCPUs (AMD EPYC).", "a search for a step's saddles with the learned potential PET-MAD (101 atoms): 1,696 s on 16 vCPUs (AMD EPYC).", "rev-vdW-DF2 search for a saddle and its ends in our DFT code, with the learned potential PET-MAD choosing the steps, 2 runs (101 atoms): 2,232 to 2,480 s each on 16 vCPUs (AMD EPYC, Intel Xeon).", "rev-vdW-DF2 relaxation of a slab in our DFT code (96 atoms): 43 s on 16 vCPUs (AMD EPYC).", "rev-vdW-DF2 single point on a slab in our DFT code, with a search for lower electronic states, 3 runs (96 to 101 atoms): 25 to 295 s each on 16 vCPUs (AMD EPYC).", "r²SCAN+rVV10 single point on a slab in our DFT code, with a search for lower electronic states, 2 runs (96 to 101 atoms): 137 to 226 s each on 16 vCPUs (AMD EPYC, Intel Xeon).", "optB88-vdW single point on a slab in our DFT code, with a search for lower electronic states, 2 runs (96 to 101 atoms): 39 to 42 s each on 16 vCPUs (AMD EPYC).", "RPBE single point on a slab in our DFT code, with a search for lower electronic states, 2 runs (96 to 101 atoms): 25 to 43 s each on 16 vCPUs (AMD EPYC, Intel Xeon).", "searches for saddles and their ends with a learned potential, and not DFT (101 atoms): 18 s on one shared H100.", "rev-vdW-DF2 force constants of an adsorbate by finite differences in our DFT code (101 atoms): 1,583 s on 16 vCPUs (Intel Xeon)."]}